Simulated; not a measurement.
{"material": "amorphous Al₀.₉P₀.₁O₁.₆ on GaN", "family": "amorphous insulators on GaN and silicon carbide", "design": {"channel": "GaN", "host": "Al", "guest": "P", "share": 0.1, "nitrogen": 0}, "what": "one cell of amorphous Al₀.₉P₀.₁O₁.₆", "formula": "Al43O77P5", "method": "Quenched from the melt with the learned potential PET-MAD, which also gave the vibrations, and relaxed with its cell in r²SCAN (our DFT code). The gap with vibrations is from one snapshot, so its difference from the gap at rest is noisy. A gap is at Γ. It passes over one filled level for every 20 anions, and up to as many empty ones that are spread over fewer than ten atoms. Our DFT code is version 0.2.0, and VASP is version 6.6.1, in our patched build r10. PET-MAD gives forces in two ways, as the gradient of its energy and by a quicker direct prediction, which needn't agree with it. This cell was quenched with the gradient, and the glasses in the method's own check against measurements with the direct forces. The optical permittivity is from r²SCAN in VASP.", "check_against_measurements": {"summary": "Barriers for holes were compared with 18 photoemission values from three groups, mostly of simple oxides on GaN. A change of insulator within one group's values was 0.63 eV off, against 1.03 eV for predicting no change, but among the metal oxides alone it was hardly better than predicting no change. Barriers for electrons failed the same check (1.6 eV off, no better than no change), and oxynitrides, the interface's own dipole and the other properties are unchecked.", "properties": {"barrier for holes": {"bar": "missed, with an error in a change of 0.63 eV, where 0.5 was allowed and predicting no change gives 1.03", "least_change_taken_as_resolved": "0.65 eV"}}, "failed": {"barrier for electrons": "an error in a change of 1.63 eV, against a bar of 0.50 and 1.60 for predicting no change"}}, "known_limit": "Against 12 measured cases on GaN and SiC, ten of this method's conduction edges were within about 0.8 eV, as often high as low. MgO's was about 3 eV too low, and that of an oxide of Al and Ti 1.5 eV too high. So a change in the barrier for electrons between insulators was no better than predicting none.", "caveats": ["By our own rule, a cell is partly crystallised if its cations' strongest Bragg peak is over half a perfect crystal's. Glassy ones have 0.15 to 0.4 of it, and some lie between.", "The hybrid's gaps of these glasses can miss those of real films by about 2 eV either way. Silica's is 9.9 eV against a measured 8.9 (Afanas'ev and Stesmans, 2000), and MgO's barriers on GaN are 2.3 eV for holes and 0.1 for electrons, against a measured 1.2 and 2.8 (Supardan and colleagues, 2019)."], "quench_ps": 13.8, "partly_crystallised": false, "density_g_cm3": 2.681, "optical_permittivity_zz": 2.483, "gap_ev": {"r2scan": 4.362, "hse06": 5.436, "dielectric_dependent_pbe0": 7.695, "dielectric_dependent_pbe0_with_vibrations": 7.534}, "cations": {"Al": {"anions_around": 4.372, "median_bond_angstrom": 1.788}, "P": {"anions_around": 4.0, "median_bond_angstrom": 1.529}}, "largest_force_left_ev_angstrom": 0.041, "structure_from_learned_potential": {"lattice_angstrom": [[11.658, 0.0, 0.0], [0.0, 11.658, 0.0], [0.0, 0.0, 11.658]], "sites_fractional": [["O", 0.4612, 0.2168, 0.6825], ["O", 0.0971, 0.2419, 0.8399], ["O", 0.1307, 0.8382, 0.5901], ["O", 0.4336, 0.2668, 0.1028], ["O", 0.5691, 0.2611, 0.4879], ["O", 0.4854, 0.5019, 0.04], ["O", 0.0027, 0.4082, 0.38], ["Al", 0.9135, 0.972, 0.88], ["O", 0.7682, 0.7341, 0.2721], ["O", 0.6216, 0.6321, 0.6989], ["O", 0.0231, 0.6137, 0.5136], ["O", 0.1732, 0.9829, 0.398], ["O", 0.4754, 0.3629, 0.8343], ["O", 0.2175, 0.1246, 0.022], ["Al", 0.2897, 0.737, 0.9546], ["O", 0.9829, 0.7821, 0.1379], ["Al", 0.8924, 0.1037, 0.6318], ["Al", 0.751, 0.0386, 0.0668], ["P", 0.6268, 0.7346, 0.7784], ["P", 0.6418, 0.3713, 0.5072], ["O", 0.0868, 0.4876, 0.8314], ["Al", 0.4776, 0.4042, 0.1565], ["Al", 0.0118, 0.3134, 0.2574], ["Al", 0.3798, 0.8706, 0.1401], ["Al", 0.1714, 0.3665, 0.8419], ["P", 0.6768, 0.6525, 0.2258], ["Al", 0.7364, 0.3904, 0.2633], ["O", 0.7263, 0.5327, 0.2288], ["O", 0.1963, 0.5852, 0.6532], ["Al", 0.5091, 0.2005, 0.829], ["Al", 0.4548, 0.8489, 0.5818], ["Al", 0.4947, 0.1446, 0.5542], ["O", 0.0913, 0.035, 0.2094], ["O", 0.8186, 0.2138, 0.774], ["Al", 0.3114, 0.6401, 0.7329], ["P", 0.2849, 0.2351, 0.4745], ["Al", 0.5788, 0.2115, 0.098], ["O", 0.2437, 0.7654, 0.8081], ["O", 0.092, 0.4099, 0.5847], ["O", 0.3496, 0.0131, 0.187], ["Al", 0.6395, 0.9889, 0.6795], ["O", 0.7687, 0.0159, 0.6136], ["Al", 0.2128, 0.88, 0.7178], ["O", 0.0185, 0.1993, 0.3578], ["P", 0.2564, 0.4058, 0.3018], ["O", 0.024, 0.2451, 0.1141], ["Al", 0.8728, 0.8372, 0.2288], ["O", 0.5736, 0.4835, 0.5047], ["O", 0.5309, 0.9994, 0.5743], ["O", 0.7041, 0.9587, 0.3832], ["Al", 0.1293, 0.7321, 0.1833], ["Al", 0.0075, 0.7319, 0.9972], ["O", 0.7512, 0.7596, 0.8102], ["Al", 0.0711, 0.5427, 0.3934], ["Al", 0.2924, 0.0236, 0.93], ["O", 0.4064, 0.5097, 0.6472], ["O", 0.5851, 0.8487, 0.7209], ["O", 0.3647, 0.1336, 0.476], ["O", 0.8627, 0.3389, 0.2069], ["Al", 0.0417, 0.5386, 0.6636], ["O", 0.518, 0.8675, 0.2399], ["O", 0.7028, 0.3614, 0.623], ["Al", 0.0256, 0.0433, 0.3687], ["Al", 0.0306, 0.2971, 0.4915], ["O", 0.9004, 0.4655, 0.7265], ["O", 0.6127, 0.3351, 0.188], ["O", 0.7708, 0.923, 0.1547], ["O", 0.7305, 0.3706, 0.4098], ["Al", 0.3225, 0.2315, 0.0083], ["Al", 0.5157, 0.611, 0.5885], ["O", 0.3386, 0.3395, 0.5356], ["O", 0.4109, 0.718, 0.6523], ["O", 0.3914, 0.1373, 0.9056], ["O", 0.55, 0.742, 0.5014], ["O", 0.7724, 0.0037, 0.919], ["Al", 0.0805, 0.1119, 0.0839], ["O", 0.9847, 0.6814, 0.7075], ["O", 0.6493, 0.6813, 0.0995], ["Al", 0.9435, 0.4826, 0.8742], ["O", 0.8734, 0.8155, 0.5379], ["Al", 0.891, 0.7177, 0.8122], ["O", 0.6155, 0.0945, 0.7839], ["O", 0.1544, 0.7076, 0.029], ["Al", 0.4135, 0.3614, 0.6928], ["O", 0.6084, 0.2174, 0.9506], ["O", 0.0125, 0.0493, 0.9644], ["O", 0.2685, 0.3729, 0.731], ["Al", 0.9992, 0.7522, 0.5712], ["O", 0.563, 0.6533, 0.2928], ["Al", 0.2405, 0.4515, 0.5973], ["O", 0.5574, 0.7116, 0.8875], ["O", 0.3688, 0.4485, 0.2498], ["Al", 0.5228, 0.6542, 0.024], ["O", 0.2828, 0.2773, 0.3448], ["O", 0.3447, 0.5953, 0.8801], ["Al", 0.7299, 0.1539, 0.8761], ["O", 0.9491, 0.0426, 0.5038], ["O", 0.0955, 0.6304, 0.2792], ["O", 0.1664, 0.2109, 0.5173], ["O", 0.1591, 0.3874, 0.2189], ["O", 0.24, 0.8283, 0.214], ["O", 0.9303, 0.9238, 0.3334], ["O", 0.2765, 0.367, 0.9605], ["O", 0.8003, 0.1755, 0.0353], ["Al", 0.6437, 0.9553, 0.2506], ["Al", 0.8308, 0.9408, 0.4705], ["O", 0.3252, 0.8924, 0.9875], ["Al", 0.3953, 0.4587, 0.9201], ["Al", 0.0799, 0.101, 0.8304], ["O", 0.1957, 0.0023, 0.8126], ["Al", 0.2442, 0.8956, 0.4964], ["O", 0.3717, 0.8372, 0.434], ["O", 0.9578, 0.8312, 0.892], ["O", 0.2238, 0.4814, 0.4058], ["Al", 0.8381, 0.3343, 0.6855], ["O", 0.3224, 0.9277, 0.6257], ["O", 0.9234, 0.6249, 0.9292], ["O", 0.9214, 0.2513, 0.5881], ["Al", 0.8882, 0.2919, 0.0646], ["Al", 0.4985, 0.7764, 0.3644], ["O", 0.8765, 0.3905, 0.9617], ["O", 0.9672, 0.036, 0.7511], ["Al", 0.2235, 0.9764, 0.2538], ["O", 0.401, 0.7255, 0.0725], ["O", 0.6228, 0.0758, 0.1483]]}, "structure_after_r2scan": {"lattice_angstrom": [[11.71, -0.191, 0.126], [-0.191, 11.49, -0.098], [0.126, -0.098, 11.729]], "sites_fractional": [["O", 0.4597, 0.218, 0.6822], ["O", 0.0965, 0.2403, 0.845], ["O", 0.126, 0.8387, 0.5894], ["O", 0.4312, 0.2674, 0.1004], ["O", 0.5736, 0.258, 0.4883], ["O", 0.4864, 0.5049, 0.0395], ["O", 0.0044, 0.4063, 0.3821], ["Al", 0.9064, 0.9686, 0.881], ["O", 0.7632, 0.7374, 0.2733], ["O", 0.6227, 0.6354, 0.6967], ["O", 0.0261, 0.6127, 0.5148], ["O", 0.1738, 0.9821, 0.3967], ["O", 0.4763, 0.3677, 0.8328], ["O", 0.2148, 0.1217, 0.0218], ["Al", 0.2905, 0.7381, 0.9541], ["O", 0.9822, 0.7801, 0.1397], ["Al", 0.8941, 0.1017, 0.6344], ["Al", 0.747, 0.0368, 0.0642], ["P", 0.6324, 0.7368, 0.7807], ["P", 0.6447, 0.3731, 0.5075], ["O", 0.0917, 0.4883, 0.8329], ["Al", 0.4802, 0.4063, 0.1544], ["Al", 0.0093, 0.3105, 0.2594], ["Al", 0.3807, 0.8738, 0.1397], ["Al", 0.173, 0.3671, 0.8452], ["P", 0.6739, 0.6533, 0.2228], ["Al", 0.7349, 0.3919, 0.2605], ["O", 0.7236, 0.5336, 0.2193], ["O", 0.1998, 0.5868, 0.6533], ["Al", 0.5093, 0.2047, 0.8279], ["Al", 0.4467, 0.8504, 0.5748], ["Al", 0.4928, 0.1431, 0.5549], ["O", 0.0941, 0.0329, 0.21], ["O", 0.818, 0.2143, 0.7726], ["Al", 0.3146, 0.6413, 0.7346], ["P", 0.287, 0.2347, 0.4724], ["Al", 0.5732, 0.2082, 0.0982], ["O", 0.244, 0.7659, 0.8084], ["O", 0.0949, 0.4086, 0.5843], ["O", 0.3542, 0.0179, 0.1884], ["Al", 0.6385, 0.9911, 0.6782], ["O", 0.7684, 0.0151, 0.6112], ["Al", 0.2086, 0.8763, 0.7166], ["O", 0.0177, 0.1964, 0.3581], ["P", 0.2588, 0.4042, 0.3006], ["O", 0.0197, 0.2402, 0.1174], ["Al", 0.8712, 0.8396, 0.2272], ["O", 0.5731, 0.482, 0.5112], ["O", 0.5285, 0.9967, 0.5766], ["O", 0.7065, 0.9621, 0.3839], ["Al", 0.1272, 0.7318, 0.1823], ["Al", 0.0086, 0.7321, 0.9981], ["O", 0.7574, 0.7554, 0.8124], ["Al", 0.0757, 0.5424, 0.3938], ["Al", 0.2895, 0.0221, 0.9272], ["O", 0.4055, 0.5138, 0.6505], ["O", 0.5965, 0.8529, 0.7314], ["O", 0.3659, 0.1333, 0.4743], ["O", 0.8626, 0.3395, 0.2086], ["Al", 0.0452, 0.5404, 0.6617], ["O", 0.5172, 0.8681, 0.2424], ["O", 0.708, 0.3646, 0.6196], ["Al", 0.0279, 0.0409, 0.3712], ["Al", 0.0323, 0.2949, 0.49], ["O", 0.9053, 0.4654, 0.7278], ["O", 0.6099, 0.334, 0.1883], ["O", 0.7737, 0.9272, 0.1554], ["O", 0.7299, 0.3786, 0.4067], ["Al", 0.3204, 0.2323, 0.0075], ["Al", 0.517, 0.6154, 0.5897], ["O", 0.3404, 0.3416, 0.535], ["O", 0.4157, 0.7246, 0.6575], ["O", 0.3883, 0.1396, 0.902], ["O", 0.545, 0.7437, 0.4968], ["O", 0.7649, 0.0005, 0.9165], ["Al", 0.0779, 0.1075, 0.0857], ["O", 0.9867, 0.6837, 0.7074], ["O", 0.6496, 0.6877, 0.0995], ["Al", 0.9487, 0.4786, 0.8739], ["O", 0.8691, 0.8099, 0.5348], ["Al", 0.894, 0.7124, 0.8158], ["O", 0.6143, 0.1003, 0.7805], ["O", 0.1534, 0.7078, 0.0287], ["Al", 0.4135, 0.3634, 0.6933], ["O", 0.6053, 0.2184, 0.9515], ["O", 0.0061, 0.0469, 0.9669], ["O", 0.2683, 0.3701, 0.7316], ["Al", 0.9933, 0.7516, 0.5705], ["O", 0.5589, 0.6486, 0.2895], ["Al", 0.2422, 0.4498, 0.6016], ["O", 0.5617, 0.711, 0.889], ["O", 0.3705, 0.4509, 0.247], ["Al", 0.524, 0.6593, 0.0249], ["O", 0.288, 0.2762, 0.3437], ["O", 0.3454, 0.5978, 0.8806], ["Al", 0.7277, 0.1557, 0.8769], ["O", 0.9543, 0.0384, 0.5082], ["O", 0.0957, 0.6285, 0.2783], ["O", 0.1671, 0.2087, 0.513], ["O", 0.1623, 0.38, 0.2199], ["O", 0.2399, 0.8298, 0.2123], ["O", 0.9291, 0.9233, 0.3345], ["O", 0.2771, 0.3685, 0.961], ["O", 0.7964, 0.1758, 0.0311], ["Al", 0.6453, 0.9578, 0.2536], ["Al", 0.8305, 0.9384, 0.471], ["O", 0.3265, 0.8946, 0.9873], ["Al", 0.3969, 0.4625, 0.9211], ["Al", 0.0775, 0.0973, 0.8341], ["O", 0.1912, 0.999, 0.8136], ["Al", 0.2401, 0.8956, 0.4946], ["O", 0.3664, 0.8321, 0.433], ["O", 0.958, 0.8305, 0.8962], ["O", 0.226, 0.4822, 0.4035], ["Al", 0.8385, 0.3337, 0.6831], ["O", 0.3174, 0.9281, 0.6224], ["O", 0.9258, 0.6213, 0.9298], ["O", 0.9212, 0.2497, 0.5863], ["Al", 0.8895, 0.2899, 0.0664], ["Al", 0.4938, 0.7729, 0.3614], ["O", 0.8823, 0.3877, 0.9644], ["O", 0.9634, 0.0341, 0.754], ["Al", 0.2255, 0.9799, 0.2525], ["O", 0.4016, 0.7289, 0.0714], ["O", 0.6208, 0.0735, 0.1477]]}, "run_times": ["r²SCAN and HSE06 on the channel's crystal in our DFT code (4 atoms): 11 s on 16 vCPUs (Intel Xeon).", "melt and quench of the insulator on the channel with PET-MAD, 10 runs (307 atoms): 667 to 1,964 s each on 16 vCPUs (AMD EPYC, Intel Xeon).", "r²SCAN relaxation of the stack in our DFT code, 10 runs (397 atoms): 313 to 901 s each on 16 vCPUs (AMD EPYC, Intel Xeon).", "melt, quench and vibrations of the glass with PET-MAD, on its energy's gradient, 6 runs (125 atoms): 3,792 to 4,442 s each on 4 vCPUs (AMD EPYC).", "r²SCAN relaxation of the glass in our DFT code, 6 runs (125 atoms): 90 to 235 s each on 16 vCPUs (AMD EPYC, Intel Xeon).", "levels of the glass in our DFT code, once with HSE06 and twice with dielectric-dependent PBE0, 6 runs (125 atoms): 140 to 369 s each on 16 vCPUs (AMD EPYC, Intel Xeon)."]}